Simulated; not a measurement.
{"formula": "HfTaGa", "space_group": "Ima2", "property": "orbital make-up of the electronic states", "method": {"name": "r²SCAN, with Löwdin's projections of the states", "program": "our DFT code", "known_error": "In our tests on 61 crystals, our DFT code and VASP agreed within 0.05 eV on a centre and 1 point on a share nine times in ten, but another choice of orbitals often changes a share by 10 to 60% of itself, and typically moves a centre by 0.1 eV, or by 0.3 for an early metal's d and 0.7 for a metal's p."}, "notes": ["Our DFT code projects the states on free atoms' orbitals, made orthogonal by Löwdin's method, and our own script averages over energy, so counts and shares are approximate.", "A shell's centre is the mean energy of the middle 80% of its filled states, over all its element's atoms, and its marks are the means around their 10% and 90% points. Its count includes its share of the bonds, so a formally empty shell has one too.", "Energies are from the Fermi level, and states are counted down to −17 eV. A shell may have gaps between its marks, so its centre is a mean and needn't be a level. Weight in a distant band can pull a mark far out, and the centre too.", "Densities of states are of both spins, and are converged to about 5%, except beside narrow peaks and in dips. Those at the Fermi level are averaged over about 0.1 eV, so beside a steep edge they take in its tail.", "The rest of the states lies in shells that aren't named, such as most elements' outer s, or in no orbital, as between the atoms. Most metals' empty p shells aren't projected on, so their neighbours' counts and shares take in part of that weight.", "These states are calculated without spin–orbit coupling, which would split Hf 5d and Ta 5d."], "values": {"filled_shells": {"Hf 5d": {"electrons_per_atom": 3.0, "centre_eV": -1.77, "lower_mark_eV": -5.0, "upper_mark_eV": -0.5}, "Ta 5d": {"electrons_per_atom": 3.9, "centre_eV": -1.67, "lower_mark_eV": -4.3, "upper_mark_eV": -0.6}, "Ga 4s": {"electrons_per_atom": 1.0, "centre_eV": -7.09, "lower_mark_eV": -9.4, "upper_mark_eV": -2.6}, "Ga 4p": {"electrons_per_atom": 2.5, "centre_eV": -2.93, "lower_mark_eV": -6.8, "upper_mark_eV": -0.9}}, "states_at_the_fermi_level_per_eV_per_atom": 0.35, "mean_states_per_eV_per_atom_in_ranges_from_the_fermi_level": {"−1.5 to 0 eV": 1.07, "−0.3 to 0 eV": 0.39, "0 to 0.3 eV": 0.34, "0 to 1.5 eV": 0.52}, "shares_at_the_fermi_level_percent": {"Hf 5d": 44, "Ta 5d": 41, "Ga 4p": 9, "Ga 4s": 1, "the rest": 6}, "states_at_the_fermi_level_per_eV_per_atom_of_its_element": {"Hf 5d": 0.45, "Ta 5d": 0.43, "Ga 4s": 0.007, "Ga 4p": 0.094}}, "structure": {"cell": {"a": 5.153, "b": 6.475, "c": 6.468}, "sites": [["Hf", "4b", 0.25, 0.153, 0], ["Ta", "4b", 0.25, 0.6559, 0.1908], ["Ga", "4a", 0, 0, 0.3511]], "relaxed_in": "r²SCAN", "starting_structure": "a calculated one from the Open Quantum Materials Database"}, "ground_state": {"method": "r²SCAN", "program": "our DFT code", "energy_above_hull_meV_per_atom": 49, "magnetic_order": "none"}, "notes_on_the_results": {"notes": ["Within 1.5 eV of the Fermi level the density of states, per eV and atom and averaged over about 0.1 eV, is highest (1.77) at −1.45 eV. It stays above half of that from −1.78 to −0.73 eV, which reaches beyond those 1.5 eV. Within 1.5 eV of the Fermi level it is lowest (0.32) at +0.10 eV."]}, "run_times": {"this_property": ["Our DFT code, r²SCAN single point with density of states (6 atoms, 9×9×9 k-mesh, 16×16×16 k-mesh for the density of states): 42 s on 16 vCPUs (Intel Xeon)."]}}